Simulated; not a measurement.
{"formula": "La3Mo2N6", "space_group": "I4/mmm", "property": "relaxed structure and formation energy", "method": {"name": "r²SCAN", "program": "dft", "known_error": "On compounds other than oxides and halides in our tests, it missed measured formation enthalpies by 0.06 eV per atom and volumes by 1.6% on average. Its competing phases and elements may have used any of our builds. Put on one zero, their energies agreed within 0.13 meV per atom in nine of ten, but about one magnetic run in fifty ended in another state."}, "notes": ["A learned potential took the relaxation's first steps, and DFT finished it. No distortion of lower symmetry was looked for, except any that an order of spins or orbitals brings, so the crystal may be unstable against one.", "The hull is built from a list of measured and predicted phases of these elements, in the same method. Most of those were relaxed by a learned potential and then loosely by DFT, which in a few left the potential's cell as it was.", "In our tests the cohesive energies of 22 transition metals missed by 0.4 eV per atom on average, and a compound carries its elements' errors in proportion.", "The states at the Fermi level are averaged over about 0.1 eV.", "A label such as La1 counts that element's sites, in the structure's order.", "The formation energy is relative to double hcp La, bcc Mo and N₂ molecules.", "Our list of phases has no other structure of this formula, so none was compared."], "caution": "Some of these results are doubtful; see the notes after them.", "values": {"formation_energy_eV_per_atom": -1.255, "energy_above_hull_meV_per_atom": 53, "cohesive_energy_eV_per_atom": 5.96, "band_gap_eV": 0.0, "states_at_fermi_level_per_eV_per_atom": 0.38, "unenhanced_sommerfeld_coefficient_mJ_per_K2_per_mol_of_atoms": 0.91, "density_g_per_cm3": 7.19, "volume_Å3_per_atom": 14.55, "magnetic_order": "none", "dimensions_of_bonding": 3, "is_polar": false, "nearest_neighbours_Å": {"Mo–N": 1.93, "La–N": 2.47}, "neighbours": {"La1": "8 N at 2.65 Å, 8 Mo at 3.46 Å and 6 La (2 at 3.62 and 4 at 4.00 Å) [LaN₈ cube]", "La2": "9 N (1 at 2.47, 4 at 2.75 and 4 at 2.84 Å), 4 Mo at 3.26 Å and 9 La (1 at 3.62, 4 at 3.96 and 4 at 4.00 Å)", "Mo": "5 N (1 at 1.93 and 4 at 2.02 Å) and 8 La (4 at 3.26 and 4 at 3.46 Å)", "N1": "1 Mo at 1.93 Å and 5 La (1 at 2.47 and 4 at 2.84 Å)", "N2": "2 Mo at 2.02 Å (165° apart) and 4 La (2 at 2.65 and 2 at 2.75 Å)"}, "shortest_distances_of_other_pairs_Å": {"Mo–Mo": 3.99}, "lowest_mixture_of_other_formulas": [{"formula": "La2MoN4", "space_group": "P2_1/c", "share_of_atoms": 0.955, "formation_energy_eV_per_atom": -1.37, "structure_is_by_analogy": true}, {"formula": "Mo", "share_of_atoms": 0.045}], "energy_above_that_mixture_meV_per_atom": 53}, "structure": {"cell": {"a": 4, "c": 20.01}, "sites": [["La", "2a", 0, 0, 0], ["La", "4e", 0, 0, 0.1808], ["Mo", "4e", 0, 0, 0.4002], ["N", "4e", 0, 0, 0.304], ["N", "8g", 0, 0.5, 0.0867]], "relaxed_in": "r²SCAN", "before_relaxation": {"source": "a calculated one, made by putting other elements into a structure from the Materials Project or the Crystallography Open Database and relaxing it with the learned potential PET-OMat", "space_group": "I4/mmm", "cell": {"a": 4.006, "c": 20.007}, "sites": [["La", "2a", 0, 0, 0], ["La", "4e", 0, 0, 0.1806], ["Mo", "4e", 0, 0, 0.4], ["N", "4e", 0, 0, 0.3035], ["N", "8g", 0, 0.5, 0.087]]}}, "notes_on_the_results": {"notes": ["In a separate calculation of its elastic constants at 0 K, a strain lowered the structure's energy, so it came out mechanically unstable. These values are for it undistorted.", "Through its 8 N, La1 shares faces with 2 La, edges with 4 La and 8 Mo, and corners with 8 La. Through its 9 N, La2 shares faces with 5 La and 4 Mo, edges with 4 La, and corners with 8 La and 1 Mo. Through its 5 N, Mo shares faces with 4 La, edges with 4 La, and corners with 1 La and 4 Mo (Mo–N–Mo 165°).", "The relaxed crystal is itself among the listed phases, one built by analogy with a form of La₃Cr₂N₆.", "No lower state came from starting with parallel or opposed spins. The first, coarse run had moments, which died in the relaxation."]}, "run_times": {"relaxation_and_ground_state": ["The learned potential PET-MAD, first guess at the structure, which DFT may not use (11 atoms): 13 s on 4 vCPUs (Intel Xeon).", "r²SCAN single point, 8 runs (11 atoms): from 7 s (243 k-points, light settings) to 20 s (243 k-points, spin-polarised, light settings) on 4 vCPUs (AMD EPYC), summing to 1.8 min.", "r²SCAN single point, 4 runs (22 atoms, 100 k-points, spin-polarised, light settings): 8 to 12 s each on 16 vCPUs (AMD EPYC), summing to 42 s.", "r²SCAN relaxation, 3 runs (11 atoms, 6 steps): from 11 s (576 k-points) to 14 s (243 k-points, spin-polarised) on 16 vCPUs (AMD EPYC), summing to 38 s.", "r²SCAN single point with band energies (11 atoms, 288 k-points, bands at 157 k-points): 8 s on 16 vCPUs (AMD EPYC).", "Together these used 31 vCPU-minutes."]}}